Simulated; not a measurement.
{"formula": "LiSr3As2H", "space_group": "Pnma", "property": "dielectric response", "method": {"name": "r²SCAN perturbation theory, at 0 K", "program": "dft", "known_error": "In our tests against measurements, in r²SCAN, electronic permittivities of main-group and closed-shell compounds were typically 4% too high (65 crystals), and static ones under 20 were 4% off (85, mostly measured at room temperature)."}, "notes": ["The indices and the reflectance, at normal incidence, hold well below the gap and above the vibrations, and the polarisability is by Clausius and Mossotti's relation. A single permittivity is a mean over directions, and the single index and the reflectance follow from the mean electronic permittivity. The principal indices are listed lowest first, and the birefringence is their spread.", "Tensors have x along a and y in the plane of a and b, and a Born tensor is that of the atom at its site's listed position, with a row for each direction of the field. An element's sites are numbered in the structure's order.", "The listed frequencies are harmonic, at Γ and transverse, with each degenerate set given once. Stability away from Γ wasn't calculated.", "The remaining notes are on the crystal's structure and ground state.", "The gap in r²SCAN is typically 20 to 30% too narrow, by our tests."], "caution": "Some of these results are doubtful; see the notes after them.", "structure": {"cell": {"a": 12.055, "b": 4.473, "c": 12.619}, "sites": [["Li", "4c", 0.1349, 0.25, 0.1431], ["Sr", "4c", 0.0624, 0.25, 0.3787], ["Sr", "4c", 0.2055, 0.25, 0.702], ["Sr", "4c", 0.3687, 0.25, 0.4399], ["As", "4c", 0.3127, 0.25, 0.0153], ["As", "4c", 0.4751, 0.25, 0.6759], ["H", "4c", 0.2385, 0.25, 0.2763]], "relaxed_in": "r²SCAN", "starting_structure": "a calculated one from the Materials Project"}, "values": {"static_permittivity": 15.9, "electronic_permittivity": 6.82, "ionic_permittivity": 9.05, "refractive_index": 2.61, "principal_refractive_indices": [2.591, 2.616, 2.627], "birefringence": 0.036, "reflectance_below_the_gap": 0.199, "electronic_polarisability_Å3_per_formula_unit": 26.8, "static_permittivity_tensor": [[14.9, 0, 0], [0, 15.2, 0], [0, 0, 17.5]], "electronic_permittivity_tensor": [[6.71, 0, 0], [0, 6.9, 0], [0, 0, 6.85]], "born_charges_e": [{"site": "Li", "mean": 0.81, "tensor": [[0.89, 0, -0.12], [0, 0.87, 0], [-0.1, 0, 0.66]]}, {"site": "Sr1", "mean": 2.2, "tensor": [[1.97, 0, 0.25], [0, 2.31, 0], [0.13, 0, 2.32]]}, {"site": "Sr2", "mean": 2.19, "tensor": [[2.24, 0, -0.07], [0, 2.0, 0], [-0.14, 0, 2.33]]}, {"site": "Sr3", "mean": 2.22, "tensor": [[2.32, 0, -0.27], [0, 2.32, 0], [-0.2, 0, 2.02]]}, {"site": "As1", "mean": -3.12, "tensor": [[-3.16, 0, 0.08], [0, -3.35, 0], [0.05, 0, -2.85]]}, {"site": "As2", "mean": -3.03, "tensor": [[-3.06, 0, -0.09], [0, -2.99, 0], [-0.12, 0, -3.06]]}, {"site": "H", "mean": -1.26, "tensor": [[-1.2, 0, -0.07], [0, -1.16, 0], [-0.09, 0, -1.44]]}], "infrared_active_frequencies_cm-1": [62, 62, 73, 83, 85, 96, 103, 109, 113, 114, 120, 120, 121, 127, 127, 129, 133, 149, 158, 160, 167, 177, 304, 305, 356, 357, 388, 730, 747, 847, 881, 905], "permittivity_that_each_adds": [0.19, 0.23, 0.1, 0.0, 0.11, 0.15, 0.86, 0.4, 0.05, 0.21, 0.04, 0.8, 0.0, 1.29, 0.55, 1.99, 0.43, 0.6, 0.04, 0.01, 0.04, 0.0, 0.03, 0.05, 0.02, 0.06, 0.06, 0.18, 0.2, 0.18, 0.1, 0.06], "other_optical_frequencies_cm-1": [58, 62, 66, 68, 71, 72, 73, 84, 85, 86, 89, 93, 94, 98, 102, 105, 106, 110, 117, 119, 120, 120, 123, 131, 131, 131, 132, 134, 136, 138, 144, 150, 158, 161, 166, 306, 308, 358, 359, 387, 388, 388, 722, 772, 849, 850, 850, 878, 918], "highest_polar_longitudinal_frequency_cm-1": 918}, "ground_state": {"method": "r²SCAN", "program": "dft", "energy_above_hull_meV_per_atom": 0, "magnetic_order": "none"}, "notes_on_the_results": {"notes": ["The k-mesh may be coarse for the vibrations. It wasn't refined further, since a small error in their forces would change the static permittivity by under 4%.", "Of the 9.05 that the ions add to the mean permittivity, 1.99 comes from the vibration at 129 cm⁻¹ (kinetic energy 62% As and 38% Sr), 1.29 from that at 127 cm⁻¹ (57% As and 42% Sr) and 0.86 from that at 103 cm⁻¹ (83% Sr and 16% As). The lowest vibration that adds 0.1 or more is at 62 cm⁻¹ (71% Sr and 27% As), and adds 0.19. The polar vibrations' mean frequency, weighted by what each adds and taken over inverse squares, is 118 cm⁻¹.", "The lowest optical vibration's kinetic energy is 72% Sr and 28% As, and the highest one's 99% H.", "The structure's symmetry forbids piezoelectricity."]}, "run_times": {"this_property": ["r²SCAN DFPT Γ-point phonons, permittivity and Born charges with their ground state (28 atoms, 24 k-points, further k-points of its own for the field's response): 4.3 min on 16 vCPUs (Intel Xeon)."]}}